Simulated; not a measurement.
{"fragment": "CH3C(CH2)N", "formula": "C3H5N", "face": "Mo(321)", "about": "Part of a network of reactions for the thermal atomic layer deposition of Mo on itself. The slab was cut from the crystal at rev-vdW-DF2's lattice (a = 3.149 Å), and is 8.2 Å thick, with its lowest 45% of atoms held. It has narrow (110) terraces, between close-packed steps. In rev-vdW-DF2's tests of this slab with Cl, CO and an adatom, a finer k-mesh than the energies' moved an energy of adsorption by up to 0.02 eV (0.9%), a wider cell (where the site was the same) by 0.010 eV (0.5%), and more held layers by 0.007 eV (0.4%), where the percentages are of those energies' mean size.", "method": "Plane-wave PAW DFT. rev-vdW-DF2 made the structures and vibrations, from starts that learned potentials proposed, and r²SCAN+rVV10, optB88-vdW and RPBE are single points on those structures. optB88-vdW is close kin to rev-vdW-DF2, so their agreement shows little, and RPBE has no dispersion, so it binds large fragments too weakly. A star marks what is adsorbed. Each fragment is alone in its cell on a clean face, where a film that grows is crowded and rough. Energies are electronic, with no zero-point energy unless they say so. The slab is Mo66, with its lowest 30 atoms held, in a cell of 1.11 nm² by 25 Å, with a dipole correction. Its k-mesh is 2×2 shifted for structures and 3×3 for energies, which are extrapolated from a Gaussian smearing of 0.2 eV. Each energy had a search for lower electronic states. rev-vdW-DF2's also tested for a magnet, and the other methods have spin only where it found one. Free molecules and solids were relaxed in rev-vdW-DF2 too, in cells and meshes of their own, and each method has one cutoff for them and the slab. Atoms count as bonded within 1.22 times the sum of their covalent radii plus 0.1 Å, and hollows of different stacking aren't told apart. Wavenumbers are with the slab held still, so by the reduced mass the stretch of a bond to one of its atoms is too low, by up to about half where that atom is much the lighter.", "search": "The learned potential PET-MAD relaxed 112 starts, which were made by docking it at random sites. It then tried 64 changes to the lowest. Another learned potential relaxed 144 more starts. DFT relaxed 5 of the proposed structures.", "known_errors": ["Against 9 binding energies of H, O and small molecules on Ru, Rh and Ir, derived from measurements, the mean absolute error was 0.33 eV (29% of the mean size) in rev-vdW-DF2, 0.49 (43%) in r²SCAN+rVV10, 0.33 (29%) in optB88-vdW and 0.29 (25%) in RPBE. In rev-vdW-DF2, all of them were too strong. RPBE's error is mostly that of NH₃ and two alkanes, which it binds too weakly or not at all. In rev-vdW-DF2, 7 differences between them of over 0.2 eV (0.61 on average) were 25% off, and 100% had the right sign. So rev-vdW-DF2 missed our pass mark (0.2 eV and 25%, with differences under 50% off and 85% right in sign). Trends between faces are barely tested. No measured case had a halogen, a precursor or a large ligand, or was on Mo or a compound.", "A random 75 early fragments were searched again, about three times as hard and from another seed. In rev-vdW-DF2 that found a state over 0.1 eV lower (3% of a mean formation energy) in 6 of them, by at most 0.8 eV. The larger ones among them had had about 50 to 65 starts on PET-MAD, where later ones have 112."], "first_starts_that_became_something_else_on_PET-MAD": {"cyclo[C(CH3)CH2N]*": 2}, "formation_energy_eV": {"reaction": "3 CH4(g) + NH3(g) → CH3C(CH2)N* + 5 H2(g)", "rev-vdW-DF2": 0.79, "r²SCAN+rVV10": 1.03, "optB88-vdW": 0.82, "RPBE": 2.46, "range": "1.67 eV, 131% of their mean size (0.24 eV without RPBE)", "signs": "agree"}, "in_rev-vdW-DF2": {"bonded": "C to 2 Mo (×2); H to 1 Mo; N to 3 Mo", "bonds_to_the_slab_Å": {"C1–Mo(s)": [2.31, 2.34], "H2–Mo(s)": [2.07], "C4–Mo(s)": [2.51, 2.66], "N9–Mo(s)": [2.09, 2.1, 2.17]}, "own_bonds_Å": {"C1–H2": 1.14, "C1–H3": 1.1, "C1–C4": 1.46, "C4–C5": 1.51, "C5–H6": 1.1, "C5–H7": 1.11, "C5–H8": 1.1, "C4–N9": 1.39}, "bader_charge_e": -1.29, "bader_charges_e": {"C1": -0.38, "H2": -0.01, "H3": 0.03, "C4": 0.3, "C5": 0.01, "H6": -0.0, "H7": 0.02, "H8": 0.01, "N9": -1.27}, "work_function_eV": {"clean": 4.45, "with_it": 4.07}, "d_band_centre_of_the_bonded_atoms_when_clean_eV": -0.19, "largest_move_of_a_slab_atom_Å": 0.17, "wavenumbers_cm-1": "112 162 184 222 256 303 372 477 490 536 661 809 945 964 989 1055 1182 1234 1333 1365 1398 1404 2507 2886 2948 2985 2996", "poses_and_their_eV_above_it_on_the_structures_mesh": [["C to 2 Mo (×2); H to 1 Mo; N to 3 Mo", 0.0], ["C to 2 Mo; H to 1 Mo; C to 1 Mo; N to 4 Mo", 0.07], ["C to 2 Mo; H to 1 Mo; C to 1 Mo; N to 3 Mo", 0.11], ["C to 2 Mo; H to 1 Mo; C to 1 Mo; N to 3 Mo", 0.2], ["C to 3 Mo; H to 1 Mo; C to 1 Mo; N to 3 Mo", 0.37]], "structure_Å": "C1 0.00 0.00 1.65; H2 0.97 -0.60 1.62; H3 -0.47 -0.13 2.63; C4 0.21 1.38 1.24; C5 -0.38 2.46 2.13; H6 -1.32 2.13 2.61; H7 0.36 2.68 2.93; H8 -0.58 3.39 1.57; N9 1.21 1.78 0.36; Mo(s) -1.73 0.24 0.13; Mo(s) 0.21 -1.66 0.01; Mo(s) 0.15 1.08 -1.40; Mo(s) 3.04 1.56 -0.62; Mo(s) 1.17 3.59 -0.70"}, "run_times": ["a search for a fragment's poses with the learned potential PET-MAD (75 atoms): 267 s on 16 vCPUs (AMD EPYC).", "relaxations with a learned potential, and not DFT (75 atoms): 37 s on one shared H100.", "rev-vdW-DF2 relaxation of a slab, 6 runs (66 to 75 atoms): 29 to 286 s each on 16 vCPUs (AMD EPYC, Intel Xeon).", "rev-vdW-DF2 single point on a slab, with a search for lower electronic states, 4 runs (66 to 75 atoms): 16 to 788 s each on 16 vCPUs (AMD EPYC, Intel Xeon).", "r²SCAN+rVV10 single point on a slab, with a search for lower electronic states, 2 runs (66 to 75 atoms): 117 to 245 s each on 16 vCPUs (AMD EPYC, Intel Xeon).", "optB88-vdW single point on a slab, with a search for lower electronic states, 2 runs (66 to 75 atoms): 36 to 115 s each on 16 vCPUs (AMD EPYC, Intel Xeon).", "RPBE single point on a slab, with a search for lower electronic states, 2 runs (66 to 75 atoms): 34 to 53 s each on 16 vCPUs (AMD EPYC).", "rev-vdW-DF2 force constants of an adsorbate by finite differences in the DFT code, 2 runs (75 atoms): 441 to 1,264 s each on 16 vCPUs (AMD EPYC, Intel Xeon)."]}